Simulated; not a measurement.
{"formula": "NaGe(CO3)(PO4)", "space_group": "P2_1/m", "property": "band gap", "method": {"name": "HSE06, without phonons or spin–orbit coupling, but for the values that name the coupling", "program": "dft"}, "notes": ["Coordinates of k are in the reciprocal axes of the conventional cell."], "values": {"band_gap_eV": 6.38, "gap_type": "indirect", "valence_top_at": "zone-boundary point k = (0.5, 0, 0)", "conduction_bottom_at": "Γ", "least_direct_gap_eV": 6.44, "least_direct_gap_at": "Γ", "band_gap_with_spin_orbit_eV": 6.38}, "structure": {"cell": {"a": 4.893, "b": 6.144, "c": 8.885, "beta": 92.16}, "sites": [["Na", "2e", 0.0586, 0.25, 0.3847], ["Ge", "2e", 0.7597, 0.25, 0.8386], ["C", "2e", 0.6116, 0.25, 0.584], ["P", "2e", 0.2836, 0.25, 0.0662], ["O", "2e", 0.1051, 0.25, 0.9225], ["O", "2e", 0.4547, 0.25, 0.7001], ["O", "2e", 0.5367, 0.25, 0.4504], ["O", "2e", 0.584, 0.25, 0.0197], ["O", "2e", 0.8745, 0.25, 0.6309], ["O", "4f", 0.2266, 0.0561, 0.169]], "relaxed_in": "r²SCAN", "starting_structure": "a calculated one from the Alexandria database"}, "ground_state": {"method": "r²SCAN", "program": "dft", "energy_above_hull_meV_per_atom": 28, "band_gap_eV": 5.15, "magnetic_order": "none"}, "notes_on_the_results": {"notes": ["Spin–orbit coupling doesn't change the gap in r²SCAN on this structure, and so is taken not to change HSE06's.", "The remaining notes are on the crystal's structure and ground state.", "The crystal's relaxation began in space group P2_1 with 22 atoms in the primitive cell, and ended within 0.03 Å of the higher symmetry of space group P2_1/m."], "on_the_method": {"known_error": "In our tests on 19 crystals other than halides to which it gave over 6 eV, HSE06 missed the measured gap, mostly an edge of absorption, by 0.65 eV on average, and was usually too narrow."}}, "run_times": {"this_property": ["HSE06 single point with band energies (22 atoms, 24 k-points, bands at 6 k-points): 31 s on 16 vCPUs (Intel Xeon).", "r²SCAN+SOC single point with band energies (22 atoms, 36 k-points, with a search for the band edges over many further k-points): 22 s on 16 vCPUs (Intel Xeon).", "Together these used 14 vCPU-minutes.", "Of these, the runs added for a study of the band edges with spin–orbit coupling (methods run: r²SCAN+SOC) used 5.9 vCPU-minutes.", "A calculation may also rest on runs that weren't added for it."]}}